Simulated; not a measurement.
{"formula": "Sr2CoIn3", "space_group": "P6_3/mmc", "property": "magnetic ground state among collinear orders", "method": {"name": "r²SCAN", "program": "dft", "known_error": "On metals of V to Ni other than oxides and halides in our tests, it told rightly whether a magnet has a net moment or is an antiferromagnet in 82 of 96, made strong magnets' net moments 14% too large on average, and gave moments to 13 of 22 that have no magnetic order. Its competing phases and elements may have used any of our builds. Put on one zero, their energies agreed within 0.13 meV per atom in nine of ten, but about one magnetic run in fifty ended in another state."}, "notes": ["The moments are spins alone, and a site's is that within a sphere whose radius is about 0.4 of its atom's shortest bond.", "r²SCAN puts the magnetic metals Cr, Fe and Co too low in energy beside many of their compounds, so one that has been made can seem unstable, most of all where that element is among its competing phases.", "Plain r²SCAN's moments in the antiferromagnetic metals that we tested were about right where the measured ones are large, but 1 to 2 μB too high where those are about 2 μB or less. Plain r²SCAN also gives moments, small or large, to many metals that have no magnetic order."], "caution": "Some of these results are doubtful; see the notes after them.", "structure": {"cell": {"a": 6.262, "c": 9.276}, "sites": [["Sr", "4f", "1/3", "2/3", 0.0572], ["Co", "2a", 0, 0, 0], ["In", "6h", 0.8394, 0.6788, 0.25]], "relaxed_in": "r²SCAN", "starting_structure": "a guess, made by putting other elements into a known structure and scaling its cell"}, "values": {"magnetic_order": "antiferromagnetic", "kind_of_order_is_decided_in_this_method": true, "net_moment_μB_per_formula_unit": 0.0, "site_moments_μB": {"Co": [1.97, -1.97]}, "list_of_orders": [{"order": "the ground state's order (spins opposed in all of the Co–Co pairs at 4.65 Å and 2/3 at 6.26 Å)", "energy_meV_per_magnetic_atom": -34}, {"order": "spins opposed in all of the Co–Co pairs at 4.65 Å and none at 6.26 Å", "energy_meV_per_magnetic_atom": -25}, {"order": "spins opposed in half of the Co–Co pairs at 4.65 Å and none at 6.26 Å", "energy_meV_per_magnetic_atom": -16.5}, {"order": "spins opposed in half of the Co–Co pairs at 4.65 Å and 2/3 at 6.26 Å", "energy_meV_per_magnetic_atom": -15.5}, {"order": "parallel spins", "energy_meV_per_magnetic_atom": 0}]}, "ground_state": {"method": "r²SCAN", "program": "dft", "energy_above_hull_meV_per_atom": 213}, "notes_on_the_results": {"notes": ["By their coarse meshes of k-points, the list's energies can be several meV off.", "Spins are opposed in all of the Co–Co pairs at 4.64 Å and in 2/3 at 6.26 Å. The spins form alternating (102) layers, 3.5 Å apart.", "This is the lowest state found from seven collinear starts. The list's distances and energies, per Co, are from rougher runs with fewer k-points, on the structure relaxed from parallel spins. With the two compared states relaxed and with the full k-points, this state lies 32 meV per Co below parallel spins. The list leaves out further states, from +93 up."]}}